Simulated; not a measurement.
{"fragment": "HCl", "formula": "HCl", "covered_by": "H*, 3 in the cell, or 2.6 a nm²", "face": "NiSi(111)", "about": "Part of a network of reactions for the thermal atomic layer deposition of NiSi on itself. The slab was cut from the crystal at rev-vdW-DF2's lattice (a = 5.156, b = 3.364, c = 5.600 Å), and is 8.2 Å thick, with its lowest 57% of atoms held and Ni and Si outermost. In rev-vdW-DF2 it had the lowest surface energy, by only 1 to 3%, of 39 endings of 9 low-index faces that aren't polar, each in its smallest cell, at chemical potentials midway between those of the film's equilibria with its two neighbouring solids. In rev-vdW-DF2's tests of this slab with Cl, CO and an adatom, a finer k-mesh than the energies' moved an energy of adsorption by up to 0.01 eV (0.8%), a wider cell (where the site was the same) by 0.009 eV (0.7%), and more held layers by 0.03 eV (2.3%), where the percentages are of those energies' mean size.", "method": "Plane-wave PAW DFT in our DFT code. rev-vdW-DF2 made the structures and vibrations, from starts that learned potentials proposed, and r²SCAN+rVV10, optB88-vdW and RPBE are single points on those structures. optB88-vdW is close kin to rev-vdW-DF2, so their agreement shows little. RPBE has no dispersion, so it binds large fragments too weakly, to the slab and to each other. A star marks what is adsorbed. Energies are electronic, with no zero-point energy unless they say so. PET-MAD ran with D3 dispersion. The slab is Ni42Si48, with its lowest 51 atoms held, in a cell of 1.16 nm² by 25 Å, with a dipole correction. Its k-mesh is 2×2 shifted for structures and 3×3 shifted for energies, which are extrapolated from a Gaussian smearing of 0.2 eV. Each energy had a search for lower electronic states. rev-vdW-DF2's also tested for a magnet, and the other methods have spin only where it found one. In a bond or a structure the slab's atoms are marked (s) and the layer's (l), and z is from the slab's highest atom under the layer alone. Atoms count as bonded within 1.22 times the sum of their covalent radii plus 0.1 Å, and hollows of different stacking aren't told apart. Wavenumbers are with the slab held still, so by the reduced mass the stretch of a bond to one of its atoms is too low, by up to about half where that atom is much the lighter. The layer is held still too, so the stretch of a heavy atom's bond to one of its light atoms can be several times too low. The layer's copies are spectators, and whatever the equation names is added to them. Every structure has that same count, which stay whole on the slab but are arranged anew, and its energy is taken against the layer alone, as its own search arranged it, which needn't be the lowest way. What is added can squeeze the spectators into the rest of a small cell, which can cost more than on a wide face at this coverage. Only a metal atom that is added, bare or in a complex, may bond to spectators, and not if one of its ligands is their like. Any other bond to one counts as another species, and so as another step. Whether such a layer would form, or last at a process's temperature, isn't tested here.", "the_layer_alone_in_rev-vdW-DF2": {"copies_by_their_bonds": {"H to 1 Si": 3}}, "known_errors": ["Against 9 binding energies of H, O and small molecules on Ru, Rh and Ir, derived from measurements, the mean absolute error was 0.33 eV (29% of the mean size) in rev-vdW-DF2, 0.49 (43%) in r²SCAN+rVV10, 0.33 (29%) in optB88-vdW and 0.29 (25%) in RPBE. In rev-vdW-DF2, all of them were too strong. RPBE's error is mostly that of NH₃ and two alkanes, which it binds too weakly or not at all. In rev-vdW-DF2, 7 differences between them of over 0.2 eV (0.61 on average) were 25% off, and 100% had the right sign. So rev-vdW-DF2 missed our pass mark (0.2 eV and 25%, with differences under 50% off and 85% right in sign). Trends between faces are barely tested. No measured case had a halogen, a precursor or a large ligand, or was on Mo or a compound.", "That check is of clean faces. Among spectators only two values were checked, water's binding among O on Ru and CO's barrier to burning among O on Rh (with 0.44 of a layer, against the measured 0.5), and the mean absolute error was 0.18 eV (20% of the mean size) in rev-vdW-DF2, 0.33 (37%) in r²SCAN+rVV10, 0.18 (21%) in optB88-vdW and 0.27 (30%) in RPBE. These are too few for a pass.", "A lower arrangement may exist. A fragment that is no step's reactant has seldom had such a start.", "Of 161 random states and tops on covered faces, a search twice as long from another seed found one lower by over 0.1 eV for 29 (18%), by 1.12 eV at most, and only a higher one for 25. It found one for 1 of the 2 that had none.", "In 14 random cases with no spin in the narrower cells, VASP's r²SCAN+rVV10 gave the saddles' heights over their two ends within 0.008 eV of this program's on average (1.0% of their mean size), and 0.04 eV at worst."], "search": "The learned potential PET-MAD relaxed 62 starts, and then 32 changes to the lowest. Some were set aside, as it broke up (4 starts). Another learned potential relaxed the lowest again. DFT relaxed 5 of the proposed structures.", "reaction": "HCl(g) → HCl*", "its_energy_eV": {"covered": {"rev-vdW-DF2": -0.22, "r²SCAN+rVV10": -0.24, "optB88-vdW": -0.26, "RPBE": 0.04, "range": "0.30 eV, 158% of their mean size (0.04 eV without RPBE)", "signs": "differ, but only by RPBE's"}, "clean": {"rev-vdW-DF2": -0.28, "r²SCAN+rVV10": -0.29, "optB88-vdW": -0.31, "RPBE": 0.04}}, "rise_from_the_clean_face_eV": {"rev-vdW-DF2": 0.05, "r²SCAN+rVV10": 0.06, "optB88-vdW": 0.05, "RPBE": 0.0, "range": "0.06 eV, of values near zero (0.01 eV without RPBE)", "signs": "too near zero to tell"}, "in_rev-vdW-DF2": {"bonded": "it lies clear of the slab", "bonded_on_the_clean_face": "no bond to the slab", "bonds_to_the_slab_Å": "none, and the nearest contact is 2.66 Å", "own_bonds_Å": {"Cl1–H2": 1.31}, "bader_charge_e": -0.06, "bader_charges_e": {"Cl1": -0.32, "H2": 0.26}, "work_function_eV": {"the_layer_alone": 4.91, "with_it": 5.2}, "wavenumbers_cm-1": "14 30 61 243 249 2568", "to_the_nearest_spectators_Å": ["Cl1–H(l) 3.57", "Cl1–H(l) 4.34", "Cl1–H(l) 4.92"], "structure_Å": "Cl1 0.00 0.00 2.99; H2 -0.38 0.55 1.86; H(l) -3.21 -0.34 1.45; H(l) 2.08 -3.49 1.46; H(l) 3.72 2.83 1.45"}, "run_times": ["a search for a fragment's layers with the learned potential PET-MAD (117 atoms): 1,780 s on 16 vCPUs (AMD EPYC).", "anneals by molecular dynamics, and relaxations with a learned potential, and not DFT (93 atoms): 86 s on one shared H100.", "relaxations with a learned potential, and not DFT, 2 runs (93 to 95 atoms): 1 to 3 s each on one shared H100.", "rev-vdW-DF2 relaxation of a slab in our DFT code, 9 runs (93 to 95 atoms): 55 to 280 s each on 16 vCPUs (AMD EPYC, Intel Xeon).", "rev-vdW-DF2 single point on a slab in our DFT code, with a search for lower electronic states, 4 runs (93 to 95 atoms): 27 to 318 s each on 16 vCPUs (AMD EPYC).", "a search for a fragment's poses with the learned potential PET-MAD (92 atoms): 257 s on 16 vCPUs (AMD EPYC).", "a search for a fragment's poses among spectators with the learned potential PET-MAD (95 atoms): 432 s on 16 vCPUs (Intel Xeon).", "r²SCAN+rVV10 single point on a slab in our DFT code, with a search for lower electronic states, 2 runs (93 to 95 atoms): 142 to 229 s each on 16 vCPUs (AMD EPYC, Intel Xeon).", "optB88-vdW single point on a slab in our DFT code, with a search for lower electronic states, 2 runs (93 to 95 atoms): 45 to 107 s each on 16 vCPUs (AMD EPYC, Intel Xeon).", "RPBE single point on a slab in our DFT code, with a search for lower electronic states, 2 runs (93 to 95 atoms): 50 to 58 s each on 16 vCPUs (AMD EPYC, Intel Xeon).", "rev-vdW-DF2 force constants of an adsorbate by finite differences in our DFT code (95 atoms): 382 s on 16 vCPUs (Intel Xeon)."]}